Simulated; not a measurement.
{"material": "amorphous Si₀.₈Ta₀.₂O₁.₅₃N₀.₃₈ on GaSb", "family": "amorphous insulators on silicon, germanium and other cubic channels", "design": {"channel": "GaSb", "host": "Si", "guest": "Ta", "share": 0.2, "nitrogen": 0.2}, "what": "one periodic stack of amorphous Si₀.₈Ta₀.₂O₁.₅₃N₀.₃₈ and GaSb(001), with two interfaces", "formula": "Ga48Ta12N26O99Sb40Si48", "method": "A stack is periodic, with two abrupt interfaces on GaSb(001), and has no native oxide, interlayer, hydrogen or fixed charge. Both of the channel's faces end in Ga. The insulator has just enough extra anions to take the electrons of the faces' cut bonds. The insulator was melted and quenched between the faces by the learned potential PET-MAD, with every mass set to 25 u, under restraints that keep the channel whole, its back bonds free of anions, the anions apart and the film unpolarised. Then r²SCAN relaxed it for up to about eight steps at one k-point, with the channel's inner planes held, and lined up the two sides by the potentials at their atoms. The insulator's edges are medians over 6 cells of the glass alone, which PET-MAD quenched and r²SCAN relaxed. They are from PBE0 with 1/ε∞ of exact exchange, in one snapshot of PET-MAD's zero-point and 300 K vibrations. The channel's edges are HSE06's at r²SCAN's lattice, with the valence edge raised as spin–orbit coupling raises r²SCAN's. The code is our DFT code, but for the channel's lattice and spin–orbit shift and the glass's ε∞, which are VASP's.", "check_against_measurements": {"summary": "This method failed its check, against internal photoemission from one group on 12 channels and photoemission from seven groups on silicon. Between channels, a change in the insulator's conduction edge over the channel's valence edge was 0.68 eV off (root mean square), where 0.5 was allowed and predicting no change gives 0.70. A change of insulator was 0.69 eV off for electrons, against 0.64, and 0.87 for holes, against 0.92. Without silica, both were about twice as far off as predicting no change. Against internal photoemission, the conduction edges of insulators other than silica lay 0.5 eV too low on silicon, on average, and 0.5 eV too high on germanium. Barriers for holes were 0.7 eV too high on average, and Al₂O₃'s and HfO₂'s on silicon 0.9 to 2.3 eV too high. Nine of the alloy channels weren't compared, SiGe among them. The channel's gap, which the barrier for electrons subtracts, is unchecked, as are the density, the permittivity and the bonds.", "properties": {}}, "caveats": ["The potential feels no long-range field, and it sets where the ions near the interface end up, and so the interface's dipole. Melting eight pairs again in r²SCAN moved their mean barriers by up to 0.7 eV, and the standard errors leave that out.", "A stack has a gap if r²SCAN gives it over 0.3 eV at its one k-point. The others are averaged in, and the mean is unsound if they are the majority.", "By our own rule, a cell is partly crystallised if its cations' strongest Bragg peak is over half a perfect crystal's. Glassy ones have 0.15 to 0.4 of it, and some lie between.", "The hybrid's gaps of these glasses can miss those of real films by about 2 eV either way. Silica's is 9.9 eV against a measured 8.9 (Afanas'ev and Stesmans, 2000)."], "this_stack": {"electron_barrier_ev": 2.433, "hole_barrier_ev": 3.417, "r2scan_gap_at_one_k_point_ev": 0.995}, "mean_of_all_stacks": {"electron_barrier_ev": 2.53, "hole_barrier_ev": 3.318, "percent_with_a_gap": 70.0}, "partly_crystallised": false, "strongest_bragg_peak_of_the_cations": 0.172, "mean_atom_of_the_channel_faces": {"bonds_to_insulator_anions": 1.875, "bonds_to_insulator_cations": 0.188, "bonds_along_the_face": 0.0, "share_with_under_four_bonds": 0.312}, "largest_force_left_ev_angstrom": 0.087, "quench_ps": 13.8, "structure_from_learned_potential": {"lattice_angstrom": [[12.272, 0.0, 0.0], [0.0, 12.272, 0.0], [0.0, 0.0, 34.14]], "sites_fractional": [["Ga", 0.9501, 0.0103, 0.4601], ["Ga", 0.2881, 0.2689, 0.4549], ["Ga", 0.9377, 0.5066, 0.4626], ["Ga", 0.2869, 0.7841, 0.4417], ["Ga", 0.465, 0.9825, 0.452], ["Ga", 0.7322, 0.2202, 0.4312], ["Ga", 0.5478, 0.5312, 0.4443], ["Ga", 0.7281, 0.7538, 0.4413], ["Sb", 0.122, 0.384, 0.4152], ["Sb", 0.3669, 0.1241, 0.4042], ["Sb", 0.1233, 0.8913, 0.4094], ["Sb", 0.3774, 0.6167, 0.4057], ["Sb", 0.6277, 0.38, 0.3985], ["Sb", 0.8913, 0.1198, 0.398], ["Sb", 0.6121, 0.8906, 0.4023], ["Sb", 0.8789, 0.6376, 0.4049], ["Ga", 0.0197, 0.2639, 0.3609], ["Ga", 0.2468, 0.9975, 0.3589], ["Ga", 0.0143, 0.758, 0.3613], ["Ga", 0.2399, 0.4946, 0.3624], ["Ga", 0.4956, 0.2456, 0.3591], ["Ga", 0.748, 0.9999, 0.3578], ["Ga", 0.4989, 0.7502, 0.3599], ["Ga", 0.7594, 0.5077, 0.3585], ["Sb", 0.125, 0.125, 0.3145], ["Sb", 0.375, 0.375, 0.3145], ["Sb", 0.125, 0.625, 0.3145], ["Sb", 0.375, 0.875, 0.3145], ["Sb", 0.625, 0.125, 0.3145], ["Sb", 0.875, 0.375, 0.3145], ["Sb", 0.625, 0.625, 0.3145], ["Sb", 0.875, 0.875, 0.3145], ["Ga", 0.0, 0.0, 0.2696], ["Ga", 0.25, 0.25, 0.2696], ["Ga", 0.0, 0.5, 0.2696], ["Ga", 0.25, 0.75, 0.2696], ["Ga", 0.5, 0.0, 0.2696], ["Ga", 0.75, 0.25, 0.2696], ["Ga", 0.5, 0.5, 0.2696], ["Ga", 0.75, 0.75, 0.2696], ["Sb", 0.125, 0.375, 0.2247], ["Sb", 0.375, 0.125, 0.2247], ["Sb", 0.125, 0.875, 0.2247], ["Sb", 0.375, 0.625, 0.2247], ["Sb", 0.625, 0.375, 0.2247], ["Sb", 0.875, 0.125, 0.2247], ["Sb", 0.625, 0.875, 0.2247], ["Sb", 0.875, 0.625, 0.2247], ["Ga", 0.0, 0.25, 0.1797], ["Ga", 0.25, 0.0, 0.1797], ["Ga", 0.0, 0.75, 0.1797], ["Ga", 0.25, 0.5, 0.1797], ["Ga", 0.5, 0.25, 0.1797], ["Ga", 0.75, 0.0, 0.1797], ["Ga", 0.5, 0.75, 0.1797], ["Ga", 0.75, 0.5, 0.1797], ["Sb", 0.125, 0.125, 0.1348], ["Sb", 0.375, 0.375, 0.1348], ["Sb", 0.125, 0.625, 0.1348], ["Sb", 0.375, 0.875, 0.1348], ["Sb", 0.625, 0.125, 0.1348], ["Sb", 0.875, 0.375, 0.1348], ["Sb", 0.625, 0.625, 0.1348], ["Sb", 0.875, 0.875, 0.1348], ["Ga", 0.0058, 0.0, 0.0879], ["Ga", 0.2528, 0.245, 0.0907], ["Ga", 0.9989, 0.5073, 0.0907], ["Ga", 0.2431, 0.7514, 0.0859], ["Ga", 0.4989, 0.0012, 0.0917], ["Ga", 0.7482, 0.2495, 0.0888], ["Ga", 0.5032, 0.4996, 0.0864], ["Ga", 0.7645, 0.7297, 0.0918], ["Sb", 0.109, 0.3668, 0.0489], ["Sb", 0.3569, 0.1026, 0.0483], ["Sb", 0.1208, 0.8777, 0.0371], ["Sb", 0.3705, 0.6191, 0.0384], ["Sb", 0.621, 0.3633, 0.0395], ["Sb", 0.8738, 0.1236, 0.0456], ["Sb", 0.6296, 0.8583, 0.0565], ["Sb", 0.8762, 0.6122, 0.0401], ["Ga", 0.9669, 0.2667, 0.9979], ["Ga", 0.2694, 0.9556, 0.982], ["Ga", 0.9443, 0.7894, 0.9959], ["Ga", 0.2771, 0.4276, 0.0083], ["Ga", 0.4721, 0.2309, 0.004], ["Ga", 0.7486, 0.9776, 0.0104], ["Ga", 0.4718, 0.8009, 0.0103], ["Ga", 0.7778, 0.4464, 0.994], ["O", 0.9527, 0.6726, 0.727], ["O", 0.3795, 0.8607, 0.4785], ["Ta", 0.1051, 0.6026, 0.9147], ["Ta", 0.2881, 0.6507, 0.7197], ["Ta", 0.5627, 0.5191, 0.7209], ["Si", 0.6409, 0.1072, 0.7774], ["Si", 0.3966, 0.3199, 0.8519], ["O", 0.9281, 0.8435, 0.7657], ["O", 0.7837, 0.35, 0.8758], ["Si", 0.9405, 0.5647, 0.7031], ["O", 0.7239, 0.7953, 0.7771], ["O", 0.3548, 0.4311, 0.6206], ["O", 0.9831, 0.4032, 0.5743], ["O", 0.7058, 0.6118, 0.629], ["Ta", 0.8221, 0.0621, 0.549], ["O", 0.3437, 0.7476, 0.757], ["O", 0.3889, 0.9545, 0.8889], ["O", 0.151, 0.7204, 0.7135], ["N", 0.4237, 0.9264, 0.9855], ["O", 0.464, 0.8987, 0.7246], ["Si", 0.2238, 0.9368, 0.8185], ["O", 0.1854, 0.0563, 0.8013], ["Si", 0.1303, 0.1477, 0.5224], ["Si", 0.7061, 0.4922, 0.5158], ["Si", 0.0311, 0.9233, 0.5224], ["N", 0.9817, 0.2683, 0.8901], ["O", 0.5211, 0.804, 0.7944], ["O", 0.0664, 0.4559, 0.9229], ["Si", 0.7106, 0.6103, 0.9233], ["O", 0.7317, 0.3957, 0.6439], ["O", 0.04, 0.5191, 0.5012], ["O", 0.5184, 0.7484, 0.5237], ["O", 0.1264, 0.848, 0.5382], ["O", 0.4081, 0.9055, 0.5577], ["Si", 0.6005, 0.1207, 0.5014], ["Si", 0.4059, 0.3655, 0.6588], ["O", 0.9219, 0.2545, 0.7229], ["O", 0.927, 0.069, 0.7584], ["O", 0.95, 0.9692, 0.5558], ["Si", 0.3345, 0.3857, 0.5766], ["O", 0.0799, 0.6648, 0.8657], ["O", 0.1768, 0.0964, 0.5629], ["Si", 0.5748, 0.6419, 0.8765], ["Si", 0.4461, 0.669, 0.6624], ["Si", 0.6964, 0.2829, 0.5574], ["N", 0.0509, 0.7123, 0.9493], ["Si", 0.0806, 0.3182, 0.9196], ["Ta", 0.0596, 0.77, 0.7556], ["O", 0.3238, 0.2218, 0.8329], ["O", 0.5939, 0.8775, 0.8629], ["N", 0.8507, 0.3301, 0.9645], ["O", 0.7056, 0.5315, 0.7006], ["Si", 0.5244, 0.0122, 0.9677], ["O", 0.7046, 0.3738, 0.8028], ["O", 0.9472, 0.124, 0.8328], ["O", 0.8337, 0.5231, 0.8287], ["N", 0.6172, 0.6553, 0.4582], ["Si", 0.6946, 0.059, 0.6934], ["O", 0.6655, 0.0383, 0.7384], ["O", 0.6545, 0.8132, 0.6058], ["Si", 0.0208, 0.3391, 0.7145], ["Si", 0.8674, 0.0691, 0.8014], ["N", 0.845, 0.9, 0.9776], ["O", 0.2316, 0.4447, 0.5547], ["O", 0.5332, 0.1058, 0.871], ["N", 0.6281, 0.7251, 0.9145], ["N", 0.2573, 0.0722, 0.9396], ["O", 0.315, 0.3204, 0.7682], ["N", 0.8253, 0.223, 0.5594], ["O", 0.1341, 0.3153, 0.7393], ["Si", 0.5205, 0.8799, 0.6802], ["O", 0.0788, 0.2611, 0.9621], ["Si", 0.0871, 0.8418, 0.9338], ["O", 0.582, 0.2216, 0.7687], ["Si", 0.955, 0.2732, 0.5702], ["Ta", 0.3136, 0.2181, 0.9376], ["N", 0.4243, 0.8962, 0.641], ["O", 0.264, 0.6312, 0.8321], ["O", 0.7776, 0.9011, 0.9026], ["O", 0.7209, 0.8037, 0.4936], ["N", 0.1162, 0.6438, 0.5697], ["O", 0.3555, 0.0678, 0.6023], ["O", 0.2579, 0.5864, 0.907], ["Ta", 0.2225, 0.202, 0.7897], ["O", 0.9887, 0.4612, 0.7265], ["O", 0.8649, 0.7373, 0.8299], ["O", 0.4191, 0.3259, 0.4751], ["O", 0.5603, 0.0307, 0.8013], ["O", 0.6867, 0.614, 0.5322], ["O", 0.5302, 0.4203, 0.761], ["Si", 0.5416, 0.1846, 0.9086], ["Si", 0.1482, 0.6934, 0.8246], ["O", 0.0317, 0.2301, 0.5341], ["O", 0.2247, 0.9339, 0.6672], ["N", 0.9983, 0.9279, 0.919], ["Si", 0.2645, 0.9654, 0.9057], ["N", 0.8975, 0.5443, 0.6596], ["O", 0.9126, 0.3301, 0.816], ["N", 0.5288, 0.4123, 0.6759], ["O", 0.235, 0.8183, 0.6027], ["O", 0.738, 0.5657, 0.9651], ["O", 0.4325, 0.2734, 0.8969], ["O", 0.4424, 0.3949, 0.5493], ["Ta", 0.612, 0.295, 0.6496], ["O", 0.5824, 0.4545, 0.495], ["O", 0.8308, 0.9511, 0.8172], ["O", 0.4556, 0.2511, 0.6424], ["Ta", 0.4864, 0.9727, 0.8455], ["O", 0.2416, 0.1258, 0.7355], ["O", 0.3425, 0.4397, 0.8572], ["Si", 0.4387, 0.9687, 0.5982], ["Si", 0.9893, 0.2472, 0.841], ["O", 0.0584, 0.3217, 0.6691], ["Si", 0.9232, 0.1224, 0.7151], ["O", 0.4967, 0.6447, 0.6183], ["Si", 0.8062, 0.3943, 0.832], ["Si", 0.6333, 0.7093, 0.5043], ["O", 0.7716, 0.9989, 0.5997], ["N", 0.4758, 0.1415, 0.9505], ["N", 0.3178, 0.7205, 0.6669], ["Si", 0.6626, 0.9442, 0.6162], ["O", 0.2173, 0.2056, 0.4954], ["O", 0.6547, 0.1818, 0.6824], ["N", 0.4277, 0.5819, 0.7007], ["O", 0.8622, 0.0771, 0.4959], ["O", 0.4458, 0.6314, 0.8692], ["Ta", 0.1641, 0.0258, 0.7052], ["N", 0.1511, 0.8223, 0.806], ["O", 0.1894, 0.1652, 0.6368], ["Si", 0.8709, 0.9576, 0.9318], ["N", 0.0371, 0.106, 0.6853], ["N", 0.6343, 0.9591, 0.6666], ["O", 0.8472, 0.0948, 0.929], ["O", 0.6777, 0.0512, 0.5308], ["O", 0.8165, 0.6274, 0.8944], ["Si", 0.1921, 0.7559, 0.5633], ["O", 0.6239, 0.5323, 0.8982], ["O", 0.1991, 0.9623, 0.8647], ["Si", 0.5838, 0.3364, 0.7915], ["N", 0.6558, 0.6617, 0.8358], ["O", 0.9905, 0.2072, 0.61], ["O", 0.5923, 0.6319, 0.7592], ["O", 0.9698, 0.8764, 0.4839], ["N", 0.3402, 0.3094, 0.9819], ["N", 0.2219, 0.8615, 0.9353], ["O", 0.662, 0.2266, 0.9169], ["Ta", 0.8231, 0.2482, 0.9177], ["Si", 0.6233, 0.7202, 0.7915], ["Si", 0.653, 0.8609, 0.906], ["O", 0.2087, 0.2975, 0.9058], ["Si", 0.4213, 0.8516, 0.7683], ["O", 0.082, 0.641, 0.7881], ["O", 0.2979, 0.2607, 0.5786], ["O", 0.8262, 0.0696, 0.6897], ["Si", 0.4042, 0.8125, 0.5249], ["Si", 0.0659, 0.2022, 0.6487], ["O", 0.6218, 0.0534, 0.9962], ["Ta", 0.0904, 0.5054, 0.5523], ["O", 0.632, 0.2528, 0.5968], ["Si", 0.3301, 0.5692, 0.8664], ["O", 0.1108, 0.9217, 0.7368], ["O", 0.5118, 0.3323, 0.8309], ["Si", 0.8354, 0.8312, 0.7982], ["O", 0.3073, 0.3531, 0.6903], ["O", 0.4858, 0.0588, 0.4967], ["Si", 0.2568, 0.1474, 0.5957], ["O", 0.2365, 0.5094, 0.736], ["O", 0.5626, 0.0074, 0.5948], ["O", 0.0824, 0.0374, 0.4999], ["N", 0.5609, 0.7469, 0.6748], ["Si", 0.2949, 0.8404, 0.6441], ["N", 0.3615, 0.9285, 0.8056], ["O", 0.7549, 0.1378, 0.7986], ["O", 0.3009, 0.7337, 0.5347], ["O", 0.1069, 0.2609, 0.8184], ["Si", 0.5028, 0.3489, 0.5103], ["Si", 0.2541, 0.3794, 0.7323], ["O", 0.8043, 0.4712, 0.4854], ["Si", 0.6155, 0.7057, 0.6297], ["O", 0.6494, 0.1246, 0.4568], ["Si", 0.7652, 0.5206, 0.6568], ["Si", 0.7942, 0.637, 0.8472], ["N", 0.6009, 0.251, 0.5202], ["O", 0.7158, 0.413, 0.5532], ["O", 0.5879, 0.9441, 0.9339]]}, "structure_after_r2scan": {"lattice_angstrom": [[12.272, 0.0, 0.0], [0.0, 12.272, 0.0], [0.0, 0.0, 34.14]], "sites_fractional": [["Ga", 0.9467, 0.0157, 0.4582], ["Ga", 0.2828, 0.2761, 0.4545], ["Ga", 0.9244, 0.5313, 0.4662], ["Ga", 0.2837, 0.7895, 0.4411], ["Ga", 0.4607, 0.9892, 0.4517], ["Ga", 0.7319, 0.2254, 0.4315], ["Ga", 0.5424, 0.5375, 0.4453], ["Ga", 0.7223, 0.7586, 0.4433], ["Sb", 0.1215, 0.3913, 0.4156], ["Sb", 0.3633, 0.1293, 0.4047], ["Sb", 0.123, 0.8968, 0.4087], ["Sb", 0.3736, 0.6206, 0.4064], ["Sb", 0.6253, 0.3853, 0.4002], ["Sb", 0.8881, 0.1252, 0.3968], ["Sb", 0.6092, 0.8936, 0.4033], ["Sb", 0.8727, 0.6457, 0.4049], ["Ga", 0.0231, 0.2673, 0.3609], ["Ga", 0.2495, 0.0005, 0.3583], ["Ga", 0.0157, 0.76, 0.3611], ["Ga", 0.2407, 0.4949, 0.3619], ["Ga", 0.497, 0.2468, 0.3597], ["Ga", 0.7466, 0.9996, 0.3578], ["Ga", 0.4991, 0.7513, 0.3602], ["Ga", 0.7586, 0.5076, 0.3588], ["Sb", 0.125, 0.125, 0.3145], ["Sb", 0.375, 0.375, 0.3145], ["Sb", 0.125, 0.625, 0.3145], ["Sb", 0.375, 0.875, 0.3145], ["Sb", 0.625, 0.125, 0.3145], ["Sb", 0.875, 0.375, 0.3145], ["Sb", 0.625, 0.625, 0.3145], ["Sb", 0.875, 0.875, 0.3145], ["Ga", 0.0, 0.0, 0.2696], ["Ga", 0.25, 0.25, 0.2696], ["Ga", 0.0, 0.5, 0.2696], ["Ga", 0.25, 0.75, 0.2696], ["Ga", 0.5, 0.0, 0.2696], ["Ga", 0.75, 0.25, 0.2696], ["Ga", 0.5, 0.5, 0.2696], ["Ga", 0.75, 0.75, 0.2696], ["Sb", 0.125, 0.375, 0.2247], ["Sb", 0.375, 0.125, 0.2247], ["Sb", 0.125, 0.875, 0.2247], ["Sb", 0.375, 0.625, 0.2247], ["Sb", 0.625, 0.375, 0.2247], ["Sb", 0.875, 0.125, 0.2247], ["Sb", 0.625, 0.875, 0.2247], ["Sb", 0.875, 0.625, 0.2247], ["Ga", 0.0, 0.25, 0.1797], ["Ga", 0.25, 0.0, 0.1797], ["Ga", 0.0, 0.75, 0.1797], ["Ga", 0.25, 0.5, 0.1797], ["Ga", 0.5, 0.25, 0.1797], ["Ga", 0.75, 0.0, 0.1797], ["Ga", 0.5, 0.75, 0.1797], ["Ga", 0.75, 0.5, 0.1797], ["Sb", 0.125, 0.125, 0.1348], ["Sb", 0.375, 0.375, 0.1348], ["Sb", 0.125, 0.625, 0.1348], ["Sb", 0.375, 0.875, 0.1348], ["Sb", 0.625, 0.125, 0.1348], ["Sb", 0.875, 0.375, 0.1348], ["Sb", 0.625, 0.625, 0.1348], ["Sb", 0.875, 0.875, 0.1348], ["Ga", 0.0066, 0.0005, 0.0878], ["Ga", 0.2513, 0.2461, 0.0904], ["Ga", 0.0005, 0.5073, 0.09], ["Ga", 0.2444, 0.7489, 0.0854], ["Ga", 0.4982, 0.0009, 0.0918], ["Ga", 0.7471, 0.2511, 0.0889], ["Ga", 0.5035, 0.5, 0.0861], ["Ga", 0.7636, 0.7289, 0.0915], ["Sb", 0.108, 0.3655, 0.0477], ["Sb", 0.3571, 0.1037, 0.0474], ["Sb", 0.1237, 0.88, 0.0366], ["Sb", 0.3725, 0.619, 0.037], ["Sb", 0.6209, 0.3639, 0.0385], ["Sb", 0.8738, 0.1255, 0.046], ["Sb", 0.6292, 0.8591, 0.0565], ["Sb", 0.8784, 0.6149, 0.0388], ["Ga", 0.9646, 0.2661, 0.9967], ["Ga", 0.2744, 0.9591, 0.9815], ["Ga", 0.9451, 0.796, 0.9967], ["Ga", 0.2777, 0.4277, 0.008], ["Ga", 0.4733, 0.2311, 0.0027], ["Ga", 0.7474, 0.981, 0.0116], ["Ga", 0.4761, 0.8, 0.0083], ["Ga", 0.7772, 0.4516, 0.9932], ["O", 0.9573, 0.6827, 0.7218], ["O", 0.3732, 0.8668, 0.4783], ["Ta", 0.104, 0.6027, 0.9125], ["Ta", 0.2889, 0.657, 0.7183], ["Ta", 0.5612, 0.5286, 0.7191], ["Si", 0.6354, 0.1158, 0.7756], ["Si", 0.3979, 0.3239, 0.851], ["O", 0.9267, 0.8467, 0.7648], ["O", 0.7841, 0.356, 0.8757], ["Si", 0.9415, 0.5734, 0.699], ["O", 0.7234, 0.7992, 0.7757], ["O", 0.3505, 0.4466, 0.6197], ["O", 0.9845, 0.4078, 0.5739], ["O", 0.7007, 0.6176, 0.6276], ["Ta", 0.8224, 0.0701, 0.5476], ["O", 0.3493, 0.7488, 0.7563], ["O", 0.3922, 0.945, 0.8865], ["O", 0.1559, 0.7332, 0.7126], ["N", 0.4282, 0.9277, 0.9851], ["O", 0.462, 0.9045, 0.7229], ["Si", 0.2224, 0.9404, 0.8174], ["O", 0.1831, 0.0616, 0.8018], ["Si", 0.131, 0.1497, 0.5222], ["Si", 0.6944, 0.5027, 0.5186], ["Si", 0.0267, 0.9282, 0.5211], ["N", 0.9818, 0.2695, 0.8891], ["O", 0.5218, 0.8191, 0.795], ["O", 0.0672, 0.4558, 0.9223], ["Si", 0.7047, 0.6149, 0.9225], ["O", 0.7265, 0.4017, 0.6433], ["O", 0.0366, 0.5318, 0.5006], ["O", 0.5128, 0.7631, 0.5252], ["O", 0.1178, 0.8486, 0.5372], ["O", 0.3945, 0.9178, 0.5569], ["Si", 0.5995, 0.1252, 0.5002], ["Si", 0.403, 0.3797, 0.6574], ["O", 0.9191, 0.2647, 0.7221], ["O", 0.9184, 0.0764, 0.7568], ["O", 0.9475, 0.9752, 0.555], ["Si", 0.328, 0.395, 0.5764], ["O", 0.078, 0.6674, 0.8638], ["O", 0.1769, 0.0995, 0.563], ["Si", 0.5709, 0.6489, 0.875], ["Si", 0.443, 0.6761, 0.6594], ["Si", 0.6942, 0.288, 0.5566], ["N", 0.0566, 0.7101, 0.9484], ["Si", 0.0806, 0.3187, 0.9186], ["Ta", 0.0593, 0.7772, 0.7537], ["O", 0.3229, 0.227, 0.8325], ["O", 0.6045, 0.8867, 0.8612], ["N", 0.8475, 0.3312, 0.964], ["O", 0.7043, 0.5402, 0.6995], ["Si", 0.5276, 0.0148, 0.9673], ["O", 0.7042, 0.3789, 0.8025], ["O", 0.942, 0.1295, 0.8312], ["O", 0.832, 0.5289, 0.8282], ["N", 0.6129, 0.6596, 0.4611], ["Si", 0.6881, 0.0675, 0.6919], ["O", 0.6618, 0.0446, 0.7373], ["O", 0.6559, 0.8204, 0.6042], ["Si", 0.0193, 0.347, 0.7124], ["Si", 0.8613, 0.0749, 0.8], ["N", 0.8451, 0.9046, 0.9791], ["O", 0.2337, 0.4586, 0.5518], ["O", 0.5267, 0.1039, 0.8707], ["N", 0.6251, 0.7314, 0.9131], ["N", 0.265, 0.0724, 0.9379], ["O", 0.3129, 0.3255, 0.7672], ["N", 0.8246, 0.2323, 0.558], ["O", 0.1317, 0.324, 0.7376], ["Si", 0.5168, 0.8874, 0.6779], ["O", 0.0773, 0.2618, 0.9612], ["Si", 0.0925, 0.8407, 0.9343], ["O", 0.582, 0.2322, 0.7655], ["Si", 0.9549, 0.2789, 0.5689], ["Ta", 0.3139, 0.2204, 0.9362], ["N", 0.4192, 0.9059, 0.6393], ["O", 0.2594, 0.6302, 0.8292], ["O", 0.783, 0.9024, 0.9037], ["O", 0.7175, 0.8082, 0.496], ["N", 0.1124, 0.648, 0.5714], ["O", 0.3611, 0.0868, 0.6009], ["O", 0.2569, 0.5904, 0.9048], ["Ta", 0.2217, 0.2064, 0.7893], ["O", 0.9904, 0.4712, 0.723], ["O", 0.8617, 0.7434, 0.8297], ["O", 0.4152, 0.3304, 0.4752], ["O", 0.5509, 0.0439, 0.7996], ["O", 0.6716, 0.6222, 0.5363], ["O", 0.5317, 0.4337, 0.7609], ["Si", 0.5408, 0.1849, 0.9073], ["Si", 0.1447, 0.696, 0.8226], ["O", 0.0319, 0.2325, 0.5335], ["O", 0.2217, 0.939, 0.6672], ["N", 0.0026, 0.9297, 0.9231], ["Si", 0.2692, 0.9629, 0.9045], ["N", 0.8931, 0.5496, 0.6566], ["O", 0.9117, 0.3366, 0.8155], ["N", 0.5269, 0.4215, 0.6751], ["O", 0.227, 0.8269, 0.6023], ["O", 0.7314, 0.5696, 0.9643], ["O", 0.4342, 0.2769, 0.896], ["O", 0.4386, 0.3882, 0.5508], ["Ta", 0.6076, 0.3004, 0.6475], ["O", 0.5742, 0.4614, 0.4971], ["O", 0.8285, 0.9559, 0.8159], ["O", 0.4516, 0.2666, 0.6394], ["Ta", 0.488, 0.9709, 0.8432], ["O", 0.2378, 0.1308, 0.7353], ["O", 0.3455, 0.4444, 0.8563], ["Si", 0.4343, 0.9793, 0.5965], ["Si", 0.9873, 0.2514, 0.8398], ["O", 0.0564, 0.3262, 0.6672], ["Si", 0.9169, 0.1323, 0.7139], ["O", 0.4938, 0.654, 0.6153], ["Si", 0.8052, 0.4, 0.8317], ["Si", 0.6261, 0.7173, 0.5065], ["O", 0.77, 0.0084, 0.5989], ["N", 0.4784, 0.144, 0.9502], ["N", 0.3162, 0.7279, 0.6654], ["Si", 0.6609, 0.9517, 0.6142], ["O", 0.2186, 0.2087, 0.4958], ["O", 0.6429, 0.1891, 0.6821], ["N", 0.4256, 0.5888, 0.6977], ["O", 0.8643, 0.0873, 0.4948], ["O", 0.442, 0.6408, 0.8668], ["Ta", 0.1604, 0.0337, 0.7038], ["N", 0.1507, 0.8252, 0.8045], ["O", 0.1851, 0.1613, 0.638], ["Si", 0.8736, 0.9606, 0.9333], ["N", 0.0303, 0.1129, 0.685], ["N", 0.6304, 0.9673, 0.6646], ["O", 0.8493, 0.0978, 0.93], ["O", 0.6792, 0.0576, 0.5295], ["O", 0.8112, 0.631, 0.8937], ["Si", 0.1861, 0.7613, 0.5632], ["O", 0.6167, 0.5388, 0.8972], ["O", 0.2007, 0.9606, 0.8641], ["Si", 0.5837, 0.3447, 0.7898], ["N", 0.6524, 0.6671, 0.8343], ["O", 0.989, 0.2105, 0.6087], ["O", 0.5819, 0.6461, 0.757], ["O", 0.963, 0.8827, 0.4829], ["N", 0.3395, 0.3093, 0.9814], ["N", 0.2268, 0.8621, 0.9354], ["O", 0.6621, 0.2263, 0.9143], ["Ta", 0.8231, 0.2504, 0.9168], ["Si", 0.6201, 0.7286, 0.7903], ["Si", 0.6568, 0.8666, 0.9051], ["O", 0.2084, 0.2978, 0.9048], ["Si", 0.4202, 0.8582, 0.7666], ["O", 0.0755, 0.6477, 0.7861], ["O", 0.2751, 0.2765, 0.5823], ["O", 0.8188, 0.0838, 0.688], ["Si", 0.3963, 0.8222, 0.5248], ["Si", 0.0617, 0.2048, 0.6478], ["O", 0.6222, 0.0575, 0.9966], ["Ta", 0.0889, 0.5127, 0.5514], ["O", 0.6344, 0.2503, 0.5963], ["Si", 0.3283, 0.5741, 0.8642], ["O", 0.1069, 0.9329, 0.7367], ["O", 0.5121, 0.3345, 0.8292], ["Si", 0.8339, 0.8358, 0.7972], ["O", 0.3053, 0.3615, 0.6891], ["O", 0.4853, 0.062, 0.497], ["Si", 0.2527, 0.1548, 0.5961], ["O", 0.2381, 0.5165, 0.736], ["O", 0.5599, 0.0106, 0.5921], ["O", 0.0833, 0.0401, 0.4997], ["N", 0.5573, 0.7546, 0.6722], ["Si", 0.2907, 0.8475, 0.6429], ["N", 0.3583, 0.9329, 0.8034], ["O", 0.7478, 0.1422, 0.7986], ["O", 0.2957, 0.7404, 0.5352], ["O", 0.1055, 0.2654, 0.8175], ["Si", 0.4988, 0.3514, 0.5104], ["Si", 0.2526, 0.3859, 0.7314], ["O", 0.7968, 0.4877, 0.4895], ["Si", 0.6128, 0.7135, 0.6272], ["O", 0.6468, 0.1284, 0.4556], ["Si", 0.7611, 0.527, 0.6551], ["Si", 0.7906, 0.6425, 0.8463], ["N", 0.5996, 0.2555, 0.5194], ["O", 0.7058, 0.4194, 0.5549], ["O", 0.5929, 0.9498, 0.9333]]}, "definitions": "The barrier for holes is the channel's valence edge less the insulator's, and that for electrons is the insulator's conduction edge less the channel's. By our own rule, the glass's valence edge passes over one filled level for every 20 anions, which in oxides usually puts it 0.2 to 0.7 eV under the highest, and with nitrogen can put it further. Its conduction edge passes over up to as many empty levels that are spread over fewer than ten atoms.", "run_times": ["r²SCAN and HSE06 on the channel's crystal in our DFT code (8 atoms): 64 s on 16 vCPUs (AMD EPYC).", "melt, quench and vibrations of the glass with PET-MAD, 6 runs (116 atoms): 1,273 to 3,053 s each on 4 vCPUs (AMD EPYC, Intel Xeon).", "r²SCAN relaxation of the glass in our DFT code, 6 runs (116 atoms): 181 to 275 s each on 16 vCPUs (AMD EPYC, Intel Xeon).", "levels of the glass in our DFT code, once with HSE06 and twice with dielectric-dependent PBE0, 6 runs (116 atoms): 162 to 408 s each on 16 vCPUs (AMD EPYC, Intel Xeon).", "melt and quench of the insulator on the channel with PET-MAD, 10 runs (273 atoms): 1,223 to 1,454 s each on 16 vCPUs (AMD EPYC).", "r²SCAN relaxation of the stack in our DFT code, 10 runs (273 atoms): 373 to 966 s each on 16 vCPUs (AMD EPYC, Intel Xeon)."]}